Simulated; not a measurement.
{"property": "core-level binding energies and their shifts (XPS)", "surface": "fluorinated monoclinic HfO₂(-111), with 18.3 F per nm²", "species": "NH3 (ammonia), adsorbed whole. Its N is bonded to 1 Hf of the surface. It donates 1 hydrogen bond. Within the slab 1 Hf–F bond opened.", "structure_from": "r²SCAN+rVV10 in our DFT code relaxed it, after a search with a learned potential. It's the lowest structure found in which the adsorbate stays whole, and its reactions, which may lead lower, weren't searched for. In that functional it lies at -1.42 eV from the clean slab and the free adsorbate.", "series": ["Core levels after adsorption of the hydrides of C, N, O and F on fluorinated monoclinic HfO₂(-111), with 18.3 F per nm², changing the element", "Core levels after adsorption of the hydrides of group 15 on fluorinated monoclinic HfO₂(-111), with 18.3 F per nm², changing the element", "Core levels after adsorption of ammonia and the methylamines on fluorinated monoclinic HfO₂(-111), with 18.3 F per nm², changing the number of methyl groups", "Core levels after adsorption of ammonia and the primary amines, RNH2, on fluorinated monoclinic HfO₂(-111), with 18.3 F per nm², changing the group R", "Core levels after adsorption of NHx on fluorinated monoclinic HfO₂(-111), with 18.3 F per nm², changing the number of H", "Core levels after adsorption of NH3 on fluorinated crystalline oxides, changing the oxide", "Core levels after adsorption of NH3 on monoclinic HfO₂(-111), changing how the surface is ended"], "slab": "The slab was cut from the bulk crystal, with 3 trilayers, of which the lowest is held. Some of the top layer's O were each exchanged for two F, at places that were sought with the learned potential PET-MAD and ranked in r²SCAN+rVV10. That layer is an oxyfluoride, with about a quarter of the F below the surface. Its back has the same ending, which is held too. Here its cell has 48 F, 36 Hf, 48 O, N and 3 H in all, on 1.31 nm², which makes 0.76 of the added species per nm². The clean face is metastable, as a rearranged form of a slab of 132 atoms lies about 2.0 eV lower in r²SCAN+rVV10.", "definition": "A binding energy is the energy that takes one electron out of that atom's core shell, with the other electrons relaxed and the nuclei held, as in the main line of an X-ray photoelectron spectrum (XPS). It counts from the clean face's vacuum level, with the substrate's own lines held where they are on the clean face, as spectra are aligned in practice. A measured spectrum counts from the sample's Fermi level, and so lies several eV lower, so it's the distances between the lines here, the substrate's included, that compare with one. A shift is this line less the other, so that a positive one is a higher binding energy. Its initial-state part is the change in the depth of the shell's Kohn–Sham level without a hole, and its final-state part is the rest, which is negative where the hole is better screened. Satellites, multiplets and vibrations are left out.", "method": "Plane-wave PAW DFT in VASP 6.6.1, in r²SCAN, HSE06 and PBEsol, all on that one structure, with a cutoff of 450 eV, real-space projectors, Gaussian smearing of 0.05 eV, the Γ point, and the Coulomb kernel cut off across the vacuum. The PAW files are F, Hf_sv_GW, O, N_GW and H. Each energy is the difference of two self-consistent total energies, with and without the hole (ΔSCF). The hole is spherical and has no spin, and the rest of the core is frozen. The runs have no spin. The electron leaves the slab. Our own classical correction turns the thin slab, with a hole in every cell, into a thick solid with one hole. It treats the hole as a charge in a layered dielectric (after Komsa and Pasquarello, Phys. Rev. Lett. 110, 095505, 2013), whose permittivity is the slab's own answer to a field in r²SCAN. With a hole the bands' fillings are held, with few or no empty bands, so VASP's warnings of too few bands and of their order are expected. The energy is minimised until a step gains under 3 meV, or for at most 16 steps (twice, if those still gain over 30), in PBEsol from the ground state's orbitals, and then in each other functional from the last one's. That aims at the state which grows out of the ground state, though where the hole pulls an empty level down, electrons can drift into it. Charges are Bader's, from critic2, and count the hole's own. They're only a rough guide to a shift, since a hole makes its atom's basin swell, and the border between two atoms of one element moves easily. So a species' gain of Bader electrons overstates what the hole draws from the slab, most of all where its atom is bonded to the surface. A bond here is a distance within about 0.4 Å of the sum of two covalent radii.", "scale": "The calculation gives only differences, so each functional is made to match one measured line of each element, which no shift depends on: N 1s at 405.52 eV in NH3 gas (as given by Jana and Herbert, 2023); Hf 4f7/2 at 14.2 eV from the Fermi level in hafnium (as given by the X-Ray Data Booklet), with HSE06 made to match r²SCAN on HfCl4 gas instead; F 1s at 694.31 eV in HF gas (as given by Beach, 1985); O 1s at 539.9 eV in H2O gas (as given by Ozaki et al., 2016). ", "known_errors": "Our lab check was on OH, water and small molecules on oxides, half of them on TiO₂. r²SCAN missed 14 measured shifts between two lines of one element in one sample by 0.30 eV on average, or 11% of their mean size (HSE06 by 0.31 eV and PBEsol by 0.29 eV), and by 1.1 at most, and had the right sign in 14 of the 14 of 0.2 eV or more. It missed 4 distances between lines of unlike elements by 0.34 eV on average, or 0.16% (HSE06 by 0.26 eV and PBEsol by 0.53 eV), and by 0.5 at most. That met our own marks. It had no case like this one, with such a species on this sort of substrate, so these values' errors may be larger. A transition metal's own line in a compound is less sure: r²SCAN missed 6 measured shifts of Ti, Cr, Fe and Co between gases by 0.45 eV on average, or 18% (HSE06 by 0.30 eV). The scale of Hf is set in a metallic crystal, and carries over to other materials less well. On such scales r²SCAN's binding energies of gases were off from measurements by -0.1 to +0.1 eV for Sn, -1.2 to -0.3 eV for Ti, -1.1 to -0.3 eV for Cr, +0.3 to +0.4 eV for Fe and +0.2 to +0.9 eV for Co (at most 0.3%), and no other element was tested. A distance between such a line and another element's has that error too, and shifts between like compounds should be surer. On the molecules by which we chose the PAW files, r²SCAN's shifts differed on average from those of all-electron PySCF, whose whole core relaxes, by 0.04 eV for N (1%; 8 molecules; 0.02 eV in the final-state part alone), 0.04 eV for Hf (2%; 3 molecules; 0.25 eV in the final-state part alone), 0.03 eV for F (3%; 8 molecules; 0.01 eV in the final-state part alone) and 0.03 eV for O (2%; 8 molecules; 0.05 eV in the final-state part alone). In tests on a few insulators and semiconductors, a line moved by 0.03 eV on average and 0.16 at most with the holes twice as far apart, at the same coverage (21 holes, in PBEsol); by 0.03 eV on average and 0.10 at most with a thicker slab (9 holes, in PBEsol); by 0.01 eV on average and 0.08 at most with a finer k-mesh (15 holes, in PBEsol); by 0.03 eV on average and 0.13 at most with a cutoff of 600 eV and exact projectors (9 holes, in r²SCAN). Between our thin slabs of one compound, the distance of the substrate's own lines from each other varies by up to about 0.4 eV (0.7 in SrTiO₃). No shift of a surface species from a free molecule was checked against measurements, and such a one also has the error of the face's vacuum level. The lines are for this coverage, and include the field of the species in the other cells. In three PBEsol tests outside metals, a quarter of the coverage moved a line by 0.14 to 0.37 eV, or 14 to 27% of the species' change to the vacuum level. A line also depends on its structure: bonds 0.02 Å shorter moved one molecule's Hf 4f by 0.22 eV.", "substrate": {"about": "Its own lines are of a hole on one atom near the clean slab's middle, which is only 5 Å under its outermost atoms, moved by their initial-state shifts to the mean of that element's atoms there.", "binding_energy_eV": {"Hf 4f7/2": {"r²SCAN": 23.8, "HSE06": 23.9, "PBEsol": 23.3}, "O 1s": {"r²SCAN": 537.84, "HSE06": 537.95, "PBEsol": 537.83}}, "standard_deviation_of_those_atoms'_levels_in_r²SCAN_eV": {"Hf": 0.08, "O": 0.21}, "electronic_permittivity_in_the_slab's_middle_in_r²SCAN": 4.4, "change_of_the_vacuum_level_from_the_clean_face's_in_r²SCAN_eV": -0.53}, "lines": [{"line": "N 1s", "atom": "N1", "which_is": "N in NH3, bonded to 3 H, and to Hf of the surface", "atoms_like_it_with_itself": 1, "bond_lengths_ang": {"H": [1.02, 1.02, 1.02], "surface Hf": [2.36]}, "hydrogen_bonds": ["donated to F, 1.90 Å from the H"], "height_over_the_clean_face's_outermost_heavy_atom_ang": 0.2, "binding_energy_eV": {"r²SCAN": 406.88, "HSE06": 406.96, "PBEsol": 406.75}, "shifts": [{"from": "free NH3's N bonded to 3 H", "eV": {"r²SCAN": 1.36, "HSE06": 1.44, "PBEsol": 1.23}, "initial-state_part_in_r²SCAN_eV": 3.18, "final-state_part_in_r²SCAN_eV": -1.82}], "in_r²SCAN": {"bader_charge_without_and_with_the_hole_e": [-1.29, -1.32], "species'_gain_of_bader_electrons_with_the_hole": 0.18, "correction_for_the_hole's_images_already_included_eV": 2.57}}, {"line": "Hf 4f7/2", "atom": "Hf2", "which_is": "surface Hf bonded to 3 O and 4 F, and to N of the species", "atoms_like_it_with_itself": 1, "bond_lengths_ang": {"O": [1.96, 2.08, 2.3], "F": [2.05, 2.07, 2.13, 2.38], "species N": [2.36]}, "height_over_the_clean_face's_outermost_heavy_atom_ang": -2.1, "binding_energy_eV": {"r²SCAN": 24.83, "HSE06": 24.95, "PBEsol": 24.28}, "shifts": [{"from": "the substrate's own line", "eV": {"r²SCAN": 1.03, "HSE06": 1.05, "PBEsol": 0.98}, "initial-state_part_in_r²SCAN_eV": 0.76, "final-state_part_in_r²SCAN_eV": 0.27}], "in_r²SCAN": {"bader_charge_without_and_with_the_hole_e": [2.71, 2.89], "correction_for_the_hole's_images_already_included_eV": 2.26}}, {"line": "F 1s", "atom": "F3", "which_is": "surface F bonded to Hf", "atoms_like_it_with_itself": 1, "bond_lengths_ang": {"Hf": [1.92]}, "height_over_the_clean_face's_outermost_heavy_atom_ang": -0.5, "binding_energy_eV": {"r²SCAN": 691.21, "HSE06": 691.2, "PBEsol": 691.11}, "in_r²SCAN": {"bader_charge_without_and_with_the_hole_e": [-0.68, 0.04], "correction_for_the_hole's_images_already_included_eV": 2.38}}, {"line": "Hf 4f7/2", "atom": "Hf4", "which_is": "surface Hf bonded to 4 F and 4 O", "atoms_like_it_with_itself": 1, "bond_lengths_ang": {"F": [1.91, 2.07, 2.2, 2.21], "O": [2.1, 2.13, 2.25, 2.39]}, "height_over_the_clean_face's_outermost_heavy_atom_ang": -2.2, "binding_energy_eV": {"r²SCAN": 24.88, "HSE06": 25.0, "PBEsol": 24.32}, "shifts": [{"from": "the substrate's own line", "eV": {"r²SCAN": 1.08, "HSE06": 1.1, "PBEsol": 1.02}, "initial-state_part_in_r²SCAN_eV": 0.74, "final-state_part_in_r²SCAN_eV": 0.34}], "in_r²SCAN": {"bader_charge_without_and_with_the_hole_e": [2.74, 2.93], "correction_for_the_hole's_images_already_included_eV": 2.24}}], "agreement_of_the_functionals": {"shifts_whose_sign_they_agree_on": 3, "shifts_whose_sign_they_disagree_on": 0, "their_mean_span": "0.12 eV, or 10% of the shifts' mean size"}, "clean_face's_top_atoms'_binding_energies_in_r²SCAN_eV": ["F bonded to Hf, 0.0 Å deep: 690.96", "Hf bonded to 5 F and 3 O, 1.8 Å deep: 24.59", "F bonded to 2 Hf, 0.9 Å deep: 692.22", "F bonded to 3 Hf, 1.4 Å deep: 693.89", "Hf bonded to 5 F and 4 O, 2.1 Å deep: 25.17", "Hf bonded to 3 O and 4 F, 2.2 Å deep: 24.73", "Hf bonded to 3 F and 4 O, 2.7 Å deep: 24.60"], "structure": {"about": "In Å, with z along the outward normal. The atoms with lines are numbered, and the rest of the species and the slab's nearest atoms follow.", "cell_ang": [[11.87, 0.0, 0.0], [-4.945, 11.033, 0.0], [0.0, 0.0, 22.0]], "atoms": ["N1 0.00 0.00 0.00", "Hf2 0.66 -0.11 -2.26", "F3 -4.11 3.41 -0.70", "Hf4 -1.84 2.21 -2.41", "H 0.18 -0.91 0.43", "H 0.57 0.68 0.50", "H -0.97 0.25 0.16", "F -2.24 1.32 -0.77", "Hf -5.07 3.59 -2.34", "O 0.20 1.80 -2.13", "F 2.21 -0.59 -1.01", "F -0.56 -1.71 -1.79", "F -1.14 3.67 -1.12", "O 0.56 -0.56 -4.30", "O -1.47 0.22 -3.08", "F 2.56 0.37 -3.08", "F -3.05 3.99 -2.89", "F -3.96 1.61 -2.57", "O -2.21 2.19 -4.63", "F 1.72 -2.20 -2.66", "F 0.65 -3.16 -0.19", "O -0.58 3.99 -3.40", "F -6.27 2.08 -1.62", "O -5.48 5.49 -2.04", "F -2.84 6.17 -1.30", "F -4.89 0.44 -0.14", "Hf 1.01 3.63 -1.97", "F -3.46 -1.22 -1.31", "F 2.74 2.40 -1.32", "Hf 3.75 -1.49 -2.27", "Hf -2.36 -1.64 -2.94"]}, "run_times": ["the ground state of a slab in VASP, in PBEsol and then r²SCAN and then HSE06, with its answer to a field (136 atoms): 4,418 s on 16 vCPUs (AMD EPYC).", "a core hole of a slab in VASP, in PBEsol and then r²SCAN and then HSE06, 4 runs (136 atoms): 2,625 to 5,295 s each on 16 vCPUs (AMD EPYC)."]}